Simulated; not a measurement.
{"formula": "Pu3CSb", "space_group": "Pm-3m", "property": "magnetic ground state among collinear orders", "method": {"name": "r²SCAN", "program": "dft", "known_error": "On compounds of Ce, Yb and the actinides in our tests, it told rightly whether a magnet has a net moment or is an antiferromagnet in 29 of 41, and gave moments to 30 of 43 that have no magnetic order."}, "notes": ["The moments are spins alone, and a site's is that within a sphere whose radius is about 0.4 of its atom's shortest bond.", "The values with spin–orbit coupling rest on a further run, with no atom moved and the spins started along c. All the others leave it out. A small change in an actinide's spin doesn't show that the coupling matters little.", "The polarisation is averaged over about 0.1 eV.", "A partly filled 5f shell has several states in r²SCAN, and a calculation can end in one that is up to 0.1 eV per atom above the lowest, with another gap and another ranking of the magnetic orders. In our tests, r²SCAN's volumes for metals with moments on plutonium ran from 6% too small to 10% too large.", "The moments on plutonium are the spins alone, without the orbital moment, which opposes the spin and is usually as large or larger. The real moments on plutonium, and their order, may be quite different, and in many such metals they vanish. With five 5f electrons plutonium's real moment is about 1 μB at most, and with six it is zero, so a larger spin here doesn't mean a larger real moment.", "The fillings of the 5f orbitals in these states weren't compared, so some of the difference between them may not be a coupling of the spins.", "DFT can miss strong correlation in the 5f bands of plutonium, so the real states at the Fermi level may be quite different.", "r²SCAN can give a metal moments that are too large, or that the real one lacks, and can choose the wrong order."], "caution": "Some of these results are doubtful; see the notes after them.", "structure": {"cell": {"a": 4.924}, "sites": [["Pu", "3c", 0, 0.5, 0.5], ["C", "1b", 0.5, 0.5, 0.5], ["Sb", "1a", 0, 0, 0]], "relaxed_in": "r²SCAN", "starting_structure": "a calculated one from the Open Quantum Materials Database"}, "values": {"magnetic_order": "ferromagnetic", "kind_of_order_is_decided_in_this_method": true, "net_moment_μB_per_formula_unit": 16.74, "magnetisation_T": 1.63, "site_moments_μB": {"Pu": 4.62, "C": -0.45, "Sb": -0.17}, "with_spin_orbit": {"sizes_of_spin_moments_μB": {"Pu": 4.41, "C": 0.41, "Sb": 0.16}, "net_spin_moment_μB_per_formula_unit": 16.15}, "without_it_on_the_same_k_points": {"sizes_of_spin_moments_μB": {"Pu": 4.63, "C": 0.45, "Sb": 0.17}, "net_spin_moment_μB_per_formula_unit": 16.74}, "list_of_orders": [{"order": "parallel spins", "energy_meV_per_magnetic_atom": 0}, {"order": "spins opposed in 1/4 of the Pu–Pu pairs at 3.48 Å and half at 4.92 Å", "energy_meV_per_magnetic_atom": 61}, {"order": "spins opposed in 1/3 of the Pu–Pu pairs at 3.48 Å and 1/3 at 4.92 Å", "energy_meV_per_magnetic_atom": 72}, {"order": "spins opposed in half of the Pu–Pu pairs at 3.48 Å and all at 4.92 Å", "energy_meV_per_magnetic_atom": 132}]}, "ground_state": {"method": "r²SCAN", "program": "dft", "energy_above_hull_meV_per_atom": 0}, "notes_on_the_results": {"notes": ["By their coarse meshes of k-points, the list's energies can be several meV off.", "This is the lowest state found from six collinear starts. The list's distances and energies, per Pu, are from rougher runs with fewer k-points, on the structure relaxed from parallel spins. With the two compared states relaxed and with the full k-points, the best other state of short period (spins opposed in 1/3 of the pairs at 3.48 Å and 1/3 at 4.92 Å) lies 51 meV per Pu higher. An order that turns over less often, as with two layers up and two down, or unevenly, as with one spin in four, lies closer to parallel spins, at +47 meV per Pu with the full k-points, but isn't counted as the best other state. The list leaves out further states, from +143 up.", "The best other state, which lay at +72 meV per Pu in the rougher runs, has relaxed into a structure that differs from the ground state's by a strain of up to 1.8% and shifts of up to 0.17 Å. A start with parallel spins that is relaxed from there reaches no clearly lower form.", "Spin–orbit coupling takes the ground state's density of states at the Fermi level from 1.94 to 1.07 per eV per atom. So large a change may come from a sharp peak, and is then unreliable."]}}